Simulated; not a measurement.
{"formula": "CdSe", "space_group": "P6_3mc", "property": "relaxed structure and formation energy", "method": {"name": "r²SCAN+rVV10", "program": "dft", "known_error": "On compounds with a large volume per atom in our tests, it missed measured formation enthalpies by 0.06 eV per atom and volumes by 1.7% on average. Its competing phases and elements may have used one too. Put on one zero, their energies agreed within 0.13 meV per atom in nine of ten, but about one magnetic run in fifty ended in another state."}, "notes": ["A learned potential took the relaxation's first steps, and DFT finished it. No distortion of lower symmetry was looked for, except any that an order of spins or orbitals brings, so the crystal may be unstable against one.", "The hull is built from a list of measured and predicted phases of these elements, in the same method. Most of those were relaxed by a learned potential and then loosely by DFT, which in a few left the potential's cell as it was.", "The formation energy is relative to hcp Cd and trigonal Se."], "caution": "Some of these results are doubtful; see the notes after them.", "values": {"formation_energy_eV_per_atom": -0.726, "energy_above_hull_meV_per_atom": 0, "cohesive_energy_eV_per_atom": 2.74, "band_gap_eV": 1.09, "gap_is_direct": true, "least_direct_gap_eV": 1.09, "density_g_per_cm3": 5.59, "volume_Å3_per_atom": 28.41, "magnetic_order": "none", "dimensions_of_bonding": 3, "is_polar": true, "nearest_neighbours_Å": {"Cd–Se": 2.64}, "neighbours": {"Cd": "4 Se (3 at 2.64 and 1 at 2.65 Å) [CdSe₄ tetrahedron]", "Se": "4 Cd (3 at 2.64 and 1 at 2.65 Å)"}, "lowest_mixture_of_other_formulas": [{"formula": "CdSe2", "space_group": "Pa-3", "share_of_atoms": 0.75, "formation_energy_eV_per_atom": -0.466, "structure_is_from": "the Materials Project"}, {"formula": "Cd", "share_of_atoms": 0.25}], "energy_above_that_mixture_meV_per_atom": -376}, "measured": ["Measured at an unlisted temperature: a = 4.299 Å and c = 7.010 Å (Freeman et al., Acta Crystallographica A, 1977; COD 9016056). The relaxed volume is 1.3% larger. In the measured cell, the relaxed fractional coordinates put every atom within 0.01 Å of its measured place.", "The measured enthalpy of formation is −0.748 eV per atom, at 298 K, from vapour pressures and emf measurements, taken here to be of the form with space group P6_3mc (Brebrick, High Temperatures and Materials Science, 1997).", "The measured band gap is 1.74 eV, at room temperature, by excitonic photoluminescence, on a crystal grown by the Bridgman method, taken here to be of the form with space group P6_3mc (Strzałkowski et al., Materials, 2023).", "The measured binding energy of the exciton is about 0.015 eV (quoted by Baghdasaryan et al., Nanomaterials, 2022).", "The measured electron mass is 0.115 mₑ, along c (quoted by Planelles et al., arXiv:1611.00973, 2016).", "The measured electron mass is 0.12 mₑ, in the basal plane (quoted by Planelles et al., arXiv:1611.00973, 2016).", "The measured bulk modulus is 53.4 GPa (quoted by Grünwald et al., arXiv:1201.2992, 2012).", "The measured Debye temperature is 182 K (quoted on the web site pveducation.org).", "The measured melting point is 1536 K (quoted by Naydenov and Pritula, arXiv:2312.01095, 2023).", "The measured heat capacity is 24.7 J/(K·mol of atoms), at 298 K (quoted by Naydenov and Pritula, arXiv:2312.01095, 2023).", "The measured linear thermal expansion is 2.76 × 10⁻⁶/K, along c, at 300 K (quoted by Adachi, Properties of Semiconductor Alloys, 2009).", "The measured linear thermal expansion is 4.13 × 10⁻⁶/K, in the basal plane, at 300 K (quoted by Adachi, Properties of Semiconductor Alloys, 2009).", "The measured static permittivity is 10.16, along c (quoted by Planelles et al., arXiv:1611.00973, 2016).", "The measured static permittivity is 9.29, in the basal plane (quoted by Planelles et al., arXiv:1611.00973, 2016).", "The measured electronic permittivity is 6, along c (quoted by Mohr and Thomsen, arXiv:0802.3975, 2008).", "The measured refractive index is 2.469, for light of 4,000 nm polarised along c, by minimum deviation in a prism, on a single crystal (Bond, Journal of Applied Physics, 1965).", "The measured refractive index is 2.449, for light of 4,000 nm polarised in the basal plane, by minimum deviation in a prism, on a single crystal (Bond, Journal of Applied Physics, 1965).", "The measured ionisation energy is 6.6 eV, from the photoemission threshold (quoted by Magnusson and Flodstrom, Physical Review B, 1987).", "The measured elastic constants are C₁₁ = 74.9 GPa, C₁₂ = 46.1 GPa, C₁₃ = 39.3 GPa, C₃₃ = 84.5 GPa and C₄₄ = 13.2 GPa, at room temperature, on a single crystal (quoted by Yousefpour and Bhattacharya, arXiv:2612.09144, 2026).", "The measured elastic constant C₆₆ is 14.3 GPa (quoted by Grünwald et al., arXiv:1201.2992, 2012).", "A measured enthalpy of formation is usually for about 298 K, and from the elements in their standard states. It includes zero-point motion and the heat that the compound and its elements take up from 0 K, which a calculated formation energy leaves out.", "A measured gap includes the effects of vibrations and of spin–orbit coupling, which usually narrow it, and an optical one is lower again by the exciton's binding. Where the gap is indirect, a value that isn't said to be direct or indirect may be the lowest direct gap.", "Measured: band gap 1.7 eV (hexagonal).", "Measured: band gap 1.8 eV (295 K).", "Measured: band gap 1.74 eV (α, 298 K).", "Measured: band gap 1.73 eV (bulk).", "Measured: band gap 1.7 eV (300 K).", "Measured: cohesive energy 2.46 eV per atom (Born-Haber cycle).", "Measured: cohesive energy 484 kJ/mol (heats of formation).", "Measured: density 5.74 g/cm³ (300 K).", "Measured: density 5.66 g/cm³ (cadmoselite, wurtzite type, X-ray density).", "Measured: density 5.673 g/cm³ (cadmoselite, hexagonal, 298 K, X-ray cell volume).", "Measured: formation enthalpy -147.1 kJ/mol (α, 298.15 K, third-law evaluation, Knudsen effusion vapour pressure).", "Measured: formation enthalpy -147.7 kJ/mol (α, 298.15 K, second-law evaluation, Knudsen effusion vapour pressure).", "Measured: formation enthalpy -144.8 kJ/mol (hexagonal, 298 K).", "Measured: volume 28.05 Å³/atom (diffraction)."], "structure": {"cell": {"a": 4.317, "c": 7.042}, "sites": [["Cd", "2b", "1/3", "2/3", 0], ["Se", "2b", "1/3", "2/3", 0.3757]], "relaxed_in": "r²SCAN+rVV10", "before_relaxation": {"source": "a measured one from the Crystallography Open Database", "space_group": "P6_3mc", "cell": {"a": 4.299, "c": 7.01}, "sites": [["Cd", "2b", "1/3", "2/3", 0], ["Se", "2b", "1/3", "2/3", 0.3768]]}}, "notes_on_the_results": {"notes": ["Through its 4 Se, Cd shares corners with 12 Cd (Cd–Se–Cd 109 to 110°).", "Another structure of this formula, one from the Materials Project in space group F-43m, is level with the crystal, and has nearly the same volume.", "The relaxed crystal is itself among the listed phases, one from the Materials Project, and the Materials Project or the COD lists a sample in its space group.", "No moments survive from a start with parallel spins.", "The band gap is direct, at Γ.", "At its size, the gap in r²SCAN+rVV10 is typically 20 to 40% too narrow, by our tests, and can be under half the real one."]}, "run_times": {"relaxation_and_ground_state": ["r²SCAN+rVV10 single point, 2 runs (4 atoms): 6 s (486 k-points) and 10 s (108 k-points, spin-polarised) on 4 vCPUs (AMD EPYC).", "r²SCAN+rVV10 relaxation (4 atoms, 108 k-points, 5 steps): 6 s on 4 vCPUs (AMD EPYC 9R45).", "r²SCAN+rVV10 single point with band energies, 2 runs (4 atoms, 108 k-points): 7 s (bands at 3 k-points) and 12 s (bands at 64 k-points) on 4 vCPUs (Intel Xeon).", "Together these used 2.7 vCPU-minutes."]}}